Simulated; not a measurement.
{"formula": "CaZrO3", "space_group": "Pbam", "property": "electric field gradients and quadrupole couplings", "method": {"name": "r²SCAN", "program": "dft", "known_error": "In our tests on 74 crystals, 83 quadrupole couplings of various elements lay typically 10% from the measured ones, and within 25% four times in five, though small ones can be far off."}, "notes": ["The gradients are for atoms at rest. Vzz is the tensor's principal value of largest size. A coupling is the size of eQVzz/h, for the isotope's tabulated quadrupole moment Q (Stone, IAEA, INDC(NDS)-0833, 2021). A site's number counts its element's sites in the structure's order.", "The remaining notes are on the crystal's structure and ground state.", "The gap in r²SCAN is typically 20 to 30% too narrow, by our tests."], "caution": "Some of these results are doubtful; see the notes after them.", "values": {"sites": {"Ca1": {"Vzz_1e21_V_per_m2": -2.77, "asymmetry": 0.87, "isotope": "43Ca", "quadrupole_coupling_size_MHz": 2.73, "highest_NQR_line_MHz": 0.539}, "Ca2": {"Vzz_1e21_V_per_m2": -2.92, "asymmetry": 0.53, "isotope": "43Ca", "quadrupole_coupling_size_MHz": 2.88, "highest_NQR_line_MHz": 0.599}, "Zr": {"Vzz_1e21_V_per_m2": -3.68, "asymmetry": 0.35, "isotope": "91Zr", "quadrupole_coupling_size_MHz": 15.7, "highest_NQR_line_MHz": 4.59}, "O1": {"Vzz_1e21_V_per_m2": 1.74, "asymmetry": 0.15, "Vzz_axis": "at 85° to its shortest bond (to Zr)", "isotope": "17O", "quadrupole_coupling_size_MHz": 1.08, "highest_NQR_line_MHz": 0.323}, "O2": {"Vzz_1e21_V_per_m2": -1.13, "asymmetry": 0.77, "Vzz_axis": "at 17° to its shortest bond (to Zr)", "isotope": "17O", "quadrupole_coupling_size_MHz": 0.701, "highest_NQR_line_MHz": 0.193}, "O3": {"Vzz_1e21_V_per_m2": 1.07, "asymmetry": 0.76, "Vzz_axis": "at 87° to its shortest bond (to Zr)", "isotope": "17O", "quadrupole_coupling_size_MHz": 0.662, "highest_NQR_line_MHz": 0.182}, "O4": {"Vzz_1e21_V_per_m2": 1.16, "asymmetry": 0.55, "Vzz_axis": "at 87° to its shortest bond (to Zr)", "isotope": "17O", "quadrupole_coupling_size_MHz": 0.716, "highest_NQR_line_MHz": 0.204}, "O5": {"Vzz_1e21_V_per_m2": 1.42, "asymmetry": 0.6, "Vzz_axis": "at 90° to its shortest bond (to Zr)", "isotope": "17O", "quadrupole_coupling_size_MHz": 0.877, "highest_NQR_line_MHz": 0.248}}}, "structure": {"cell": {"a": 5.755, "b": 11.331, "c": 8.026}, "sites": [["Ca", "4g", 0.2116, 0.1371, 0], ["Ca", "4h", 0.2447, 0.112, 0.5], ["Zr", "8i", 0.2421, 0.3746, 0.2502], ["O", "4e", 0, 0, 0.3108], ["O", "4f", 0, 0.5, 0.32], ["O", "4g", 0.2315, 0.932, 0], ["O", "4h", 0.2461, 0.8166, 0.5], ["O", "8i", 0.0235, 0.7413, 0.1851]], "relaxed_in": "r²SCAN", "starting_structure": "a calculated one from the Materials Project"}, "ground_state": {"method": "r²SCAN", "program": "dft", "energy_above_hull_meV_per_atom": 27, "magnetic_order": "none"}, "notes_on_the_results": {"notes": ["By Löwdin's projections, O1's p orbital along the axis of Vzz holds 1.68 electrons, and the two across it 1.68 each on average; O4's p orbital along the axis of Vzz holds 1.68 electrons, and the two across it 1.68 each on average; O5's p orbital along the axis of Vzz holds 1.68 electrons, and the two across it 1.68 each on average. These counts move charge from anions to cations, so they compare only between sites with like neighbours, and to about 0.03 electron. In our tests an imbalance of under 0.2 electron followed the gradient poorly.", "Where the asymmetry is near 1, Vzz's sign and axis say little.", "The remaining notes are on the crystal's structure and ground state.", "The crystal's relaxation began in space group Pba2 with 40 atoms in the primitive cell, and ended within 0.03 Å of the higher symmetry of space group Pbam.", "The crystal lies 27 meV per atom above another structure of this formula, a measured one (COD 1532747) in space group Pnma."]}, "run_times": {"this_property": ["r²SCAN single point with electric field gradients (40 atoms, 80 k-points): 18 s on 16 vCPUs (AMD EPYC).", "r²SCAN single point (40 atoms, 80 k-points): 24 s on 16 vCPUs (AMD EPYC).", "Together these used 11 vCPU-minutes."]}}